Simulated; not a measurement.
{"formula": "YRhTe", "space_group": "F-43m", "property": "electronic permittivity and Born charges", "method": {"name": "HSE06 perturbation theory, with the ions held, on the structure from r²SCAN", "program": "dft", "known_error": "In our tests of HSE06 on 19 crystals without moments, the electronic permittivity was typically 2% from the measured one, and at worst 35% too low."}, "notes": ["The indices and the reflectance, at normal incidence, hold well below the gap and above the vibrations, and the polarisability is by Clausius and Mossotti's relation.", "The structure's stability wasn't tested in HSE06.", "The values leave out spin–orbit coupling."], "caution": "Some of these results are doubtful; see the notes after them.", "structure": {"cell": {"a": 6.501}, "sites": [["Y", "4a", 0, 0, 0], ["Rh", "4c", 0.25, 0.25, 0.25], ["Te", "4b", 0.5, 0.5, 0.5]], "relaxed_in": "r²SCAN", "starting_structure": "a calculated one from the Alexandria database"}, "values": {"electronic_permittivity": 13.1, "refractive_index": 3.62, "principal_refractive_indices": [3.616, 3.616, 3.616], "birefringence": 0.0, "reflectance_below_the_gap": 0.321, "electronic_polarisability_Å3_per_formula_unit": 13.1, "electronic_permittivity_tensor": [[13.1, 0, 0], [0, 13.1, 0], [0, 0, 13.1]], "born_charges_e": [{"site": "Y", "mean": 2.79}, {"site": "Rh", "mean": -2.75}, {"site": "Te", "mean": -0.04}]}, "ground_state": {"method": "r²SCAN", "program": "dft", "energy_above_hull_meV_per_atom": 0, "magnetic_order": "none"}, "notes_on_the_results": {"notes": ["Where the gap without exact exchange is narrow or closed, as it is here, HSE06's electronic permittivity can be far off.", "The remaining notes are on the crystal's structure and ground state.", "Without spin–orbit coupling, a narrow gap in r²SCAN of a compound of Sb, Te, Hg or Tl can be too wide as well as too narrow."]}, "run_times": {"this_property": ["HSE06 single point (3 atoms, 5×5×5 k-mesh): 6 s on 16 vCPUs (AMD EPYC).", "HSE06 DFPT permittivity and Born charges with their ground state (3 atoms, 5×5×5 k-mesh, 8×8×8 non-uniform k-mesh for the field's response in a reduced basis, 3×3×3 k-mesh for the exact exchange in that response): 79 s on 16 vCPUs (AMD EPYC).", "Together these used 23 vCPU-minutes."]}}